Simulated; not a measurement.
{"formula": "NaSrIrH6", "space_group": "F-43m", "property": "effective masses", "method": {"name": "r²SCAN without spin–orbit coupling or phonons, as the bare bands' conductivity masses, averaged over each edge's carriers at 300 K", "program": "The DFT code and BoltzTraP2 26.3.1"}, "notes": ["The distance to the next band is the least at one k-point, among the states within 0.1 eV of the edge.", "Spin–orbit coupling on its heavy atoms can change the masses markedly.", "Values are capped at 50 mₑ. A heavier mass is only rough, and the interpolation's noise can make it far too light.", "The remaining notes are on the crystal's structure and ground state.", "The gap in r²SCAN is typically 20 to 30% too narrow, by our tests.", "With spin–orbit coupling a gap in r²SCAN is usually too narrow, so it needn't be nearer the real one than the gap without."], "caution": "Some of these results are doubtful; see the notes after them.", "structure": {"cell": {"a": 7.451}, "sites": [["Na", "4a", 0, 0, 0], ["Sr", "4b", 0.5, 0.5, 0.5], ["Ir", "4c", 0.25, 0.25, 0.25], ["H", "24g", 0.0258, 0.25, 0.25]], "relaxed_in": "r²SCAN", "starting_structure": "a calculated one, made by putting other elements into a structure from the Materials Project or the Crystallography Open Database and relaxing it with the learned potential PET-OMat"}, "values": {"electron_mass_mₑ": 0.54, "electron_density_of_states_mass_mₑ": 1.1, "effective_density_of_conduction_states_at_300_K_per_cm3": 2.9e+19, "conduction_bottom_at": "X", "distance_to_the_next_conduction_band_eV": 2.85, "hole_mass_mₑ": 25, "hole_density_of_states_mass_mₑ": "over 50", "valence_top_at": "W", "distance_to_the_next_valence_band_eV": 0.0}, "ground_state": {"method": "r²SCAN", "program": "dft", "energy_above_hull_meV_per_atom": 0, "magnetic_order": "none"}, "notes_on_the_results": {"notes": ["The valence band comes within 0.02 eV of its top at X too.", "Holes, whose edge lies at W: 25.3 mₑ in all directions. Their band comes within 0.02 eV of that edge at X, where the gap counts as direct. Their density-of-states mass, with all bands and valleys, is 53 mₑ. At the edge's own wavevector, the next band lies 0.08 eV lower. Among the states within 0.1 eV of the edge, that vertical distance falls to zero."], "on_the_method": {"known_error": "We have no test on bands as narrow as its holes', whose masses depend strongly on the functional, and whose real carriers often hop as small polarons."}}, "run_times": {"this_property": ["r²SCAN single point with band energies, 4 runs (9 atoms, 5×5×5 k-mesh): from 4 s (bands at 1 k-point) to 13 s (bands at 125 k-points) on 4 vCPUs (AMD EPYC), summing to 27 s.", "r²SCAN single point with band energies, 2 runs (9 atoms, 5×5×5 k-mesh, bands at 320 k-points): 6 to 9 s each on 16 vCPUs (AMD EPYC).", "BoltzTraP2, band interpolation and Boltzmann transport (9 atoms, 4 bands, 239 irreducible k-points): 8 s on 4 vCPUs (AMD EPYC).", "Together these used 6.3 vCPU-minutes."]}}